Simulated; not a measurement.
{"formula": "Ba4AgAuO6", "space_group": "Cmcm", "property": "Bader charges", "method": {"name": "r²SCAN, with Bader's analysis of the density", "program": "our DFT code", "known_error": "In our tests on over 100 crystals, our DFT code's and VASP's mean charges of an element differed by 0.01 e in the median, and by about 0.3 e at most, in perchlorates, where our DFT code's match a calculation with all the electrons."}, "notes": ["Sites are numbered by element in the order of the structure's list, and are given only where an element's atoms differ by 0.05 e or more.", "A Bader charge is not an oxidation state: in a salt it's usually smaller, and in an alloy it also counts how the atoms share the space.", "Our own script averages the atoms' charges, and gives any maximum of the density on a bond between two like atoms of a non-metal or metalloid to those atoms.", "The values leave out spin–orbit coupling.", "The remaining notes are on the crystal's structure and ground state.", "r²SCAN puts Cu's and Ag's filled d levels too high, so such a compound's gap is typically 0.8 to 1.5 eV too narrow, and can close."], "structure": {"cell": {"a": 13.258, "b": 5.807, "c": 11.431}, "sites": [["Ag", "4c", 0, 0.4052, 0.25], ["Ba", "8e", 0.3536, 0, 0], ["Ba", "8g", 0.1457, 0.9338, 0.25], ["Au", "4a", 0, 0, 0], ["O", "8e", 0.1538, 0, 0], ["O", "8f", 0, 0.27, 0.6089], ["O", "8g", 0.1598, 0.4022, 0.25]], "relaxed_in": "r²SCAN", "starting_structure": "a measured one from the Crystallography Open Database"}, "values": {"mean_charges_e": {"Ag": 0.47, "Ba": 1.52, "Au": 0.9, "O": -1.24}, "charges_of_unlike_sites_e": {"O1": -1.22, "O2": -1.18, "O3": -1.33}, "mean_basin_volumes_Å3": {"Ag": 19.4, "Ba": 23.8, "Au": 18.2, "O": 14.5}}, "ground_state": {"method": "r²SCAN", "program": "our DFT code", "energy_above_hull_meV_per_atom": 0, "magnetic_order": "none"}, "run_times": {"this_property": ["Our DFT code, r²SCAN single point with Bader charges (24 atoms, 120 k-points): 14 s on 16 vCPUs (AMD EPYC)."]}}